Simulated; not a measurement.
{"formula": "Li2TlLaO4", "space_group": "I-42m", "property": "band gap", "method": {"name": "HSE06, without phonons or spin–orbit coupling, but for the values that name the coupling", "program": "dft", "known_error": "In our tests on 150 semiconductors to which it gave 1 to 4 eV, HSE06 missed the measured gap by 0.3 eV on average, and was up to about 1 eV too narrow in ionic ones."}, "notes": ["The change that spin–orbit coupling makes to the gap is from HSE06 made self-consistent with it.", "Coordinates of k are in the reciprocal axes of the conventional cell."], "structure": {"cell": {"a": 5.464, "c": 6.944}, "sites": [["Li", "4d", 0, 0.5, 0.25], ["Tl", "2a", 0, 0, 0], ["La", "2b", 0, 0, 0.5], ["O", "8i", 0.2334, 0.2334, 0.1715]], "relaxed_in": "r²SCAN", "starting_structure": "a calculated one from the Alexandria database"}, "values": {"band_gap_eV": 3.17, "gap_type": "indirect", "valence_top_at": "zone-boundary point k = (0, 0, 1)", "conduction_bottom_at": "Γ", "least_direct_gap_eV": 3.43, "least_direct_gap_at": "Γ", "band_gap_with_spin_orbit_eV": 3.18, "least_direct_gap_with_spin_orbit_eV": 3.39}, "ground_state": {"method": "r²SCAN", "program": "dft", "energy_above_hull_meV_per_atom": 40, "band_gap_eV": 2.34, "band_gap_with_spin_orbit_eV": 2.35, "magnetic_order": "none"}, "run_times": {"this_property": ["HSE06 single point with band energies, 2 runs (8 atoms): 8 s (45 k-points, bands at 1 k-point) and 23 s (5×5×5 k-mesh, bands at 6 k-points) on 16 vCPUs (Intel Xeon).", "HSE06+SOC single point with band energies (8 atoms, 45 k-points, bands at 1 k-point): 45 s on 16 vCPUs (Intel Xeon).", "Together these used 20 vCPU-minutes."]}}